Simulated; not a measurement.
{"formula": "Ti3Ta2Rh", "space_group": "Cmmm", "property": "plasma frequency and Fermi velocity", "method": {"name": "r²SCAN", "program": "The DFT code and BoltzTraP2 26.3.1", "known_error": "In our tests on 28 metals, its plasma frequencies missed the measured ones by 13% in the median and were mostly too high, most of all in the magnets Fe and FeSn, at 1.7 and 2.6 times the measured."}, "notes": ["BoltzTraP2 interpolated the bands from 12330 irreducible k-points. The sums over the Fermi surface are at 300 K, without spin–orbit coupling. The plasma frequency is Drude's, unscreened. All electrons are taken to have one mean free path λ, which isn't calculated. Correlations that make electrons heavier are left out.", "These are the figures of the magnetic order that is given, and can change much with that order."], "caution": "The crystal's structure or ground state is in some doubt; see the notes after the results.", "structure": {"cell": {"a": 4.474, "b": 13.313, "c": 6.603}, "sites": [["Ti", "4k", 0, 0, 0.2669], ["Ti", "8n", 0, 0.3297, 0.2661], ["Ta", "2b", 0.5, 0, 0], ["Ta", "2c", 0.5, 0, 0.5], ["Ta", "4i", 0, 0.1671, 0], ["Rh", "4j", 0, 0.1678, 0.5]], "relaxed_in": "r²SCAN", "starting_structure": "a calculated one from the Alexandria database"}, "values": {"plasma_frequency_eV": 3.32, "rms_fermi_velocity_1e5_m_per_s": 2.6, "resistivity_times_mean_free_path_1e-16_ohm_m2": 13.0, "lowest_plasma_frequency_eV": 2.81, "highest_plasma_frequency_eV": 3.61, "resistivity_times_mean_free_path_along_best_axis_1e-16_ohm_m2": 11.0, "resistivity_times_mean_free_path_along_worst_axis_1e-16_ohm_m2": 17.6}, "ground_state": {"method": "r²SCAN", "program": "dft", "energy_above_hull_meV_per_atom": 95, "magnetic_order": "antiferromagnetic", "kind_of_order_is_decided_in_this_method": false}, "notes_on_the_results": {"notes": ["The plasma frequency is 3.61 eV along a, 3.48 along b and 2.81 along c, with a root mean square of 3.32. On their own k-mesh, these sums have 1.02 states per eV and atom at the Fermi level.", "The resistivity times λ is 11.0 × 10⁻¹⁶ Ω m² along a, 12.1 along b and 17.6 along c, with a harmonic mean of 13.0.", "The remaining notes are on the crystal's structure and ground state.", "The magnetic order is undecided, since the lowest states are too close to rank with confidence. DFT often gives a metal weak moments that the real one lacks, so this one's may not be real."]}, "run_times": {"this_property": ["r²SCAN single point with band energies, 78 runs (24 atoms, 288 k-points, spin-polarised): from 65 s (bands at 50 k-points) to 6.2 min (bands at 316 k-points) on 16 vCPUs, summing to 3.7 h.", "BoltzTraP2, band interpolation and Boltzmann transport, 5 runs (24 atoms, 38 bands): from 6 s (258 irreducible k-points) to 43 s (1,748 irreducible k-points) on 4 vCPUs (AMD EPYC), summing to 77 s.", "BoltzTraP2, band interpolation and Boltzmann transport, 2 runs (24 atoms, 38 bands): 2.0 min (4,487 irreducible k-points) and 15 min (12,330 irreducible k-points) on 32 vCPUs (AMD EPYC).", "Together these used 69 vCPU-hours."]}}